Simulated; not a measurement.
{"molecule": "In(O2CH)", "what": "The cross section and rate for the ionisation of (formato)indium by electrons, with its polarisability, in the gas", "formula": "CHInO2", "ligands": {"O2CH": "formato"}, "about": "Each species is calculated as one molecule in vacuum, in its lowest form found. Molecules are chosen to fill series, and some have never been made.", "series": ["The ions of M(O2CH), in the gas", "The ions of InX, in the gas", "The ions of InMeₙ(O2CH), in the gas", "The ions of In(O2CH)ₙ, in the gas"], "method": {"structure": "The lowest form found of the neutral, a singlet, from starts that the learned potential OrbMol-v2 proposed. It was relaxed in ωB97X-D3(BJ), in PySCF.", "cross_section": "The binary-encounter-Bethe (BEB) model of Kim and Rudd (Phys. Rev. A 50, 3954), a formula with no fitted constant, on the binding and kinetic energies of Hartree–Fock orbitals from PySCF 2.15.1. Those are in def2-TZVP. The level with the largest share (94%) of the orbital that ωB97X-D3(BJ)'s ion lacks is moved to ωB97M-V's vertical ionisation energy, as is any that lies above that, and the others keep Hartree–Fock's energies, which are often too deep. The rates depend strongly on those levels, so they're rougher than the peak. It's the total over all the ions that a collision gives, but leaves out excitation followed by autoionisation. Orbitals of like energies are listed together. Atoms beyond Ne have that basis uncontracted, and SBKJC core potentials, after Huo and Kim (Chem. Phys. Lett. 319, 576). Ionisation from those cores is left out.", "on_G₀W₀'s_levels": "The same sum, on ωB97X-D3(BJ)'s orbitals in that basis, with their binding energies from PySCF's G₀W₀ (density-fitted, by analytic continuation), and with no level moved. Each estimates a band of the photoelectron spectrum, without spin–orbit coupling, though beyond about 20 eV a real band often breaks up into satellites. Levels that DFT puts deeper than 40 eV only keep DFT's energies, and are marked so. A level's make-up is Löwdin's, in the free atoms' orbitals.", "dipole_and_polarisability": "ωB97M-V without its VV10 term, in PySCF, with all electrons in x2c-TZVPPall and diffuse functions. The polarisability is the electronic part alone, from the dipole in small static fields."}, "checks_against_measurements": ["On 13 measured peak cross sections of main-group molecules (etchants, CO2 and halides of Si, Ga, Ge and Sn), BEB on Hartree–Fock's levels is off by a mean of 1.54 Å² (20.6%), and it misses the limits that were set beforehand (20% in values, 50% in their differences, and 85% of those with the right sign). Its mean signed error is -9.8%, and its largest is 3.71 Å². Its differences between related molecules are 38% off, and 10 of the 11 that are clearly not zero have the right sign. On those 13, BEB on G₀W₀'s levels is off by 22.7%, and misses the limits too. On 7 more (alcohols, oxides of nitrogen and C2H2), which are too few to judge, the two are off by 12.5% and 20.6%, or 16.1% and 19.5% with a rough value for SiMe4.", "The rates, and the cross sections away from the peak, aren't checked.", "On 240 measured photoelectron bands up to 20 eV, of 50 small closed-shell molecules with no metal (matched in order), G₀W₀ is off by a mean of 0.24 eV (1.6%) and at most 1.0 eV, which passes the limit of 3% that was set beforehand. On 58 measured first bands of closed shells, many with heavy atoms, G₀W₀ is off by a mean of 0.15 eV (1.3%) and at most 0.5 eV, which passes the limit of 3% that was set beforehand. Radicals' aren't checked.", "On 16 measured polarisabilities (of hydrides, halides, three metallocenes and OsO4), ωB97M-V is off by a mean of 0.31 Å³ (3.6%), which passes the limit of 6% that was set beforehand, as do its trends. It had no case like this one, so this counts as unchecked."], "vertical_ionisation_energy_eV": {"ωB97M-V": 9.26, "PBE0-D3(BJ)": 9.11, "r²SCAN-D4": 9.01, "B2GP-PLYP-D3(BJ)": 9.28, "CCSD(T)": 9.33}, "Hartree–Fock_orbitals_[binding_eV,kinetic_eV,electrons]": [[9.0, 26.4, 2, "moved to the ionisation energy"], [12.2, 60.8, 2], [12.7, 66.5, 2], [13.8, 44.7, 2], [16.4, 46.4, 2], [17.6, 63.1, 2], [18.8, 56.3, 2], [22.3, 49.1, 2], [27.9, 122.7, 10], [35.8, 77.1, 2], [38.9, 67.8, 2], [97.4, 89.5, 6], [144.7, 59.8, 2], [309.4, 436.1, 2], [559.0, 794.4, 4]], "BEB_cross_section_Å²": {"10 eV": 0.13, "12 eV": 0.494, "15 eV": 1.29, "20 eV": 2.75, "30 eV": 5.07, "50 eV": 7.44, "70 eV": 8.22, "100 eV": 8.35, "200 eV": 7.18, "500 eV": 4.56, "1000 eV": 2.86}, "its_peak": {"eV": 89, "Å²": 8.38}, "BEB_rate_coefficient_for_Maxwellian_electrons_m³_per_s": {"kT = 2 eV": {"value": 2.5e-16, "with_the_methods'_highest_and_lowest_ionisation_energies": [2.4e-16, 2.9e-16]}, "kT = 3 eV": {"value": 1.8e-15, "with_the_methods'_highest_and_lowest_ionisation_energies": [1.7e-15, 2e-15]}, "kT = 5 eV": {"value": 1.1e-14, "with_the_methods'_highest_and_lowest_ionisation_energies": [1e-14, 1.1e-14]}, "kT = 10 eV": {"value": 5.3e-14, "with_the_methods'_highest_and_lowest_ionisation_energies": [5.3e-14, 5.5e-14]}}, "on_G₀W₀'s_levels": {"G₀W₀_levels_[binding_eV,kinetic_eV,electrons,make-up]": [[9.3, 36.5, 2, "49% In 5s, 31% O 2p"], [11.0, 65.7, 4, "98% O 2p"], [12.9, 38.2, 2, "43% In 5s, 38% O 2p"], [14.9, 46.3, 2, "60% O 2p, 37% C 2p"], [15.6, 64.7, 2, "73% O 2p"], [16.5, 59.9, 2, "59% O 2p"], [19.8, 47.4, 2, "24% C 2p, 22% O 2p"], [24.8, 121.1, 10, "99% In 4d"], [30.0, 78.4, 2, "67% O 2s, 28% C 2p"], [33.0, 68.1, 2, "54% O 2s, 24% C 2s"], [85.1, 89.8, 6, "100% In 4p", "DFT's"], [128.2, 60.5, 2, "100% In 4s", "DFT's"], [282.8, 435.5, 2, "99% C 1s", "DFT's"], [522.6, 793.8, 4, "100% O 1s", "DFT's"]], "BEB_cross_section_Å²": {"10 eV": 0.0979, "12 eV": 0.53, "15 eV": 1.47, "20 eV": 3.25, "30 eV": 5.94, "50 eV": 8.63, "70 eV": 9.46, "100 eV": 9.57, "200 eV": 8.18, "500 eV": 5.16, "1000 eV": 3.23}, "its_peak": {"eV": 88, "Å²": 9.61}, "BEB_rate_coefficient_for_Maxwellian_electrons_m³_per_s": {"kT = 2 eV": 2.7e-16, "kT = 3 eV": 2e-15, "kT = 5 eV": 1.2e-14, "kT = 10 eV": 6.2e-14}, "agreement": "Its first level, at 9.31 eV, is 1% above ωB97M-V's vertical ionisation energy. Its peak is 15% above that on Hartree–Fock's levels, and its rate at kT = 3 eV is 12% above theirs."}, "in_ωB97M-V": {"dipole_moment_D": 1.46, "mean_polarisability_Å³": 8.83}, "atoms_in_ωB97X-D3(BJ)_Å": "In 0.000 0.000 0.000; O 1.432 1.357 -1.265; C 1.876 0.345 -1.868; O 1.473 -0.824 -1.628; H 2.651 0.488 -2.640", "run_times": ["ωB97X-D3(BJ) relaxations of a neutral species, with its vibrations, and its single points in four functionals and with spin–orbit coupling, and its ions at that structure, its Hartree–Fock orbitals and its dipole in small fields, in PySCF (5 atoms): 263 s on 4 vCPUs (AMD EPYC).", "ωB97X-D3(BJ) single points of a neutral and its cation, with the neutral's Hartree–Fock orbitals and G0W0 levels, in PySCF (5 atoms): 13 s on 4 vCPUs (AMD EPYC)."]}